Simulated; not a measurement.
{"formula": "CdAl4As4S", "space_group": "R3m", "property": "surface energy and band edges", "of": {"face": "(1 0 -1 1)", "terminations": ["half a plane of Al, with As at 0.17 Å and Cd at 0.69 Å beneath it as cut", "half a plane of Al, with S at 0.54 Å beneath it as cut"]}, "method": {"name": "r²SCAN on a slab", "program": "dft"}, "notes": ["The cut leaves half of one plane on each side, and a face that ends in a whole plane can have very different values.", "The cut breaks 7.5 Al–As (2.46 to 2.47 Å) and 3.0 Cd–S (2.57 Å) bonds per nm², for the two new faces together.", "The slab's two sides differ, so its energy and stress are their means, and any pair of numbers is in the order of the terminations.", "The slab is bare and stoichiometric. A learned potential (PET-OMat) chose its cut.", "The remaining notes are on the crystal's structure and ground state.", "The gap in r²SCAN is typically 20 to 30% too narrow, by our tests."], "caution": "Some of these results are doubtful; see the notes after them.", "values": {"mean_surface_energy_J_per_m2": null, "ionisation_energy_eV": null, "electron_affinity_eV": null}, "structure": {"cell": {"a": 4.029, "c": 49.662}, "sites": [["Cd", "3a", 0, 0, 0], ["Al", "3a", 0, 0, 0.1995], ["Al", "3a", 0, 0, 0.4012], ["Al", "3a", 0, 0, 0.5988], ["Al", "3a", 0, 0, 0.8002], ["As", "3a", 0, 0, 0.1498], ["As", "3a", 0, 0, 0.549], ["As", "3a", 0, 0, 0.7505], ["As", "3a", 0, 0, 0.948], ["S", "3a", 0, 0, 0.3555]], "relaxed_in": "r²SCAN", "starting_structure": "a calculated one, made by putting other elements into a structure from the Materials Project or the Crystallography Open Database and relaxing it with the learned potential PET-OMat", "slab": {"atoms": 100, "thickness_A": 17.4, "surface_cell": {"a": 8.06, "b": 16.72, "gamma": 96.9}}}, "ground_state": {"method": "r²SCAN", "program": "dft", "energy_above_hull_meV_per_atom": 0, "magnetic_order": "none"}, "notes_on_the_results": {"notes": ["As cut, the slab has an electric field inside, from a polar cut or from charge that passes between its sides, and it wasn't relaxed. Another termination of this face needn't have one. Such a field tilts a slab's levels, and makes its energy depend on its thickness. So its figures are unreliable, and none is given as a value."], "on_the_method": {"known_error": "None applies, since it gives no value."}}, "run_times": {"this_property": ["The learned potential PET-OMat, first guess at the structure, which DFT may not use (10 atoms): 8 s on 4 vCPUs (Intel Xeon).", "The learned potential PET-OMat, screening and relaxations of candidate slabs, 5 runs (at most 128 atoms): from 49 s (1 face) to 3.8 min (14 faces) on 16 vCPUs, summing to 8.0 min.", "r²SCAN relaxation in a fixed cell (60 atoms, 3 k-points, cell with vacuum, 6 steps): 80 s on 4 vCPUs (Intel Xeon 6975P-C).", "r²SCAN relaxation in a fixed cell (90 atoms, 3 k-points, cell with vacuum, 5 steps): 70 s on 16 vCPUs (AMD EPYC).", "r²SCAN single point, 8 runs: from 14 s (10 atoms, 72 k-points) to 1.7 min (60 atoms, 6 k-points, cell with vacuum) on 4 vCPUs, summing to 4.7 min.", "r²SCAN single point, 18 runs: from 24 s (40 atoms, 15 k-points, cell with vacuum) to 5.8 min (100 atoms, 28 k-points, cell with vacuum) on 16 vCPUs (AMD EPYC), summing to 34 min.", "r²SCAN single point with band energies (90 atoms, 6 k-points, bands at 17 k-points, cell with vacuum): 3.2 min on 16 vCPUs (AMD EPYC).", "r²SCAN single point with band energies, 2 runs (10 atoms, bands at 1 k-point): 8 s (25 k-points) and 10 s (49 k-points) on 4 vCPUs (AMD EPYC).", "HSE06 single point with band energies (10 atoms, 49 k-points, bands at 1 k-point): 74 s on 16 vCPUs (Intel Xeon).", "HSE06 single point (60 atoms, 2 k-points, cell with vacuum): 18 min on 16 vCPUs (AMD EPYC).", "Together these used 18 vCPU-hours.", "These runs were for 8 cuts of its faces together."]}}